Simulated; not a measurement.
{"formula": "AgIn(SO4)2", "space_group": "C2/m", "property": "orbital make-up of the electronic states", "method": {"name": "r²SCAN, with Löwdin's projections of the states", "program": "our DFT code", "known_error": "In our tests on 61 crystals, our DFT code and VASP agreed within 0.05 eV on a centre and 1 point on a share nine times in ten, but another choice of orbitals often changes a share by 10 to 60% of itself, and typically moves a centre by 0.1 eV, or by 0.3 for an early metal's d and 0.7 for a metal's p."}, "notes": ["Our DFT code projects the states on free atoms' orbitals, made orthogonal by Löwdin's method, and our own script averages over energy, so counts and shares are approximate.", "A shell's centre is the mean energy of the middle 80% of its filled states, over all its element's atoms, and its marks are the means around their 10% and 90% points. Its count includes its share of the bonds, so a formally empty shell has one too.", "Energies are from the valence-band top, and states are counted down to −12 eV, or −17 for In 5s. A shell may have gaps between its marks, so its centre is a mean and needn't be a level. Weight in a distant band can pull a mark far out, and the centre too.", "The shares of the highest filled and the lowest empty state are means over any states that are degenerate with them. Those within 0.3 eV can differ, since a flatter band nearby can outweigh that state.", "These states are calculated without spin–orbit coupling, which would split In 5p.", "The remaining notes are on the crystal's structure and ground state.", "r²SCAN puts Cu's and Ag's filled d levels too high, so such a compound's gap is typically 0.8 to 1.5 eV too narrow, and can close."], "caution": "Some of these results are doubtful; see the notes after them.", "values": {"filled_shells": {"Ag 4d": {"electrons_per_atom": 10.0, "centre_eV": -0.84, "lower_mark_eV": -2.3, "upper_mark_eV": -0.2}, "In 5s": {"electrons_per_atom": 0.5, "centre_eV": -8.43, "lower_mark_eV": -11.2, "upper_mark_eV": -3.9}, "In 5p": {"electrons_per_atom": 0.8, "centre_eV": -7.19, "lower_mark_eV": -10.5, "upper_mark_eV": -3.7}, "S 3p": {"electrons_per_atom": 1.2, "centre_eV": -7.28, "lower_mark_eV": -8.5, "upper_mark_eV": -4.6}, "O 2p": {"electrons_per_atom": 4.9, "centre_eV": -4.08, "lower_mark_eV": -8.1, "upper_mark_eV": -1.6}}, "shares_within_0.3_eV_of_the_valence_band_top_percent": {"Ag 4d": 75, "O 2p": 21, "S 3p": 1, "the rest": 3}, "shares_within_0.3_eV_of_the_conduction_band_bottom_percent": {"In 5s": 35, "O 2p": 6, "S 3p": 2, "In 5p": 1, "the rest": 56}, "shares_of_the_highest_filled_state_percent": {"Ag 4d": 72, "O 2p": 25, "the rest": 3}, "shares_of_the_lowest_empty_state_percent": {"In 5s": 34, "O 2p": 4, "S 3p": 2, "the rest": 59}}, "structure": {"cell": {"a": 8.226, "b": 5.336, "c": 7.407, "beta": 89.82}, "sites": [["Ag", "2a", 0, 0, 0], ["In", "2c", 0, 0, 0.5], ["S", "4i", 0.359, 0, 0.2761], ["O", "4i", 0.2519, 0, 0.4375], ["O", "4i", 0.2747, 0, 0.1057], ["O", "8j", 0.0336, 0.2733, 0.711]], "relaxed_in": "r²SCAN", "starting_structure": "a calculated one, made by putting other elements into a structure from the Materials Project or the Crystallography Open Database and relaxing it with the learned potential PET-OMat"}, "ground_state": {"method": "r²SCAN", "program": "our DFT code", "energy_above_hull_meV_per_atom": 4, "magnetic_order": "none"}, "notes_on_the_results": {"notes": ["What a shell has below the lowest energy that is counted, as in the 2s bands of N, O and F, is left out, so its count can be short. That limit may run through a band here, so the marks and centres of In 5p may depend on it.", "The rest of the states lies in shells that aren't named, such as most elements' outer s, or in no orbital, as between the atoms. At the conduction-band bottom it is so large that the named shells are a poor description. Most metals' empty p shells aren't projected on, so their neighbours' counts and shares take in part of that weight."]}, "run_times": {"this_property": ["Our DFT code, r²SCAN single point with density of states (12 atoms, 144 k-points, 1,352-point k-mesh for the density of states): 18 s on 16 vCPUs (AMD EPYC)."]}}